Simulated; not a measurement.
{"formula": "PbCrO4", "space_group": "P2_1/c", "property": "the elastic constants, and the bulk, shear and Young's moduli", "method": {"name": "small strains, starting from the crystal as relaxed in MS2", "program": "VASP 6.6.1", "run_in": "MS2", "as_run": ["VASP strained the relaxed crystal, in MS2."], "in_general": "The cell is strained slightly along each independent direction, its atoms are relaxed, and the elastic constants are read from the stresses, in the ground state's own method and magnetic order. The moduli are Hill's means for a dense polycrystal at 0 K. They say how a perfect crystal gives at first, and nothing of when it yields or breaks. Our DFT code, VASP or ABINIT gives the forces and stresses, and our own scripts fit the constants to them. Outside our DFT code they also relax the atoms, and they correct VASP's stress for its cutoff."}, "notes": ["VASP strained the relaxed crystal, in MS2."], "structure": {"cell": {"a": 6.765, "b": 7.434, "c": 8.704, "beta": 126.84}, "sites": [["Pb", "4e", 0.1823, 0.1408, 0.2821], ["Cr", "4e", 0.3187, 0.6654, 0.2009], ["O", "4e", 0.1408, 0.6548, 0.6253], ["O", "4e", 0.1909, 0.5096, 0.2492], ["O", "4e", 0.3469, 0.599, 0.0329], ["O", "4e", 0.3995, 0.2122, 0.1131]], "relaxed_in": "MS2", "starting_structure": "a measured one from the Crystallography Open Database"}, "values": {"bulk_modulus_in_GPa": 47, "shear_modulus_in_GPa": 21, "Young's_modulus_in_GPa": 55}, "notes_on_the_results": {"notes": ["Elastic constants in GPa (atoms relaxed under strains of about 1%, x along a and y in the plane of a and b): C₁₁ = 107, C₁₂ = 18.8, C₁₃ = 32.1, C₂₂ = 81.4, C₂₃ = 34.0, C₃₃ = 66.6, C₄₄ = 25.7, C₅₅ = 14.9, C₆₆ = 17.5, C₁₅ = 2.0, C₂₅ = −6.2, C₃₅ = −2.3, C₄₆ = −7.3.", "A polycrystal, by Hill's mean: bulk modulus 46.7 GPa, shear modulus 21.0 GPa, Young's modulus 54.9 GPa, Poisson's ratio 0.30."]}, "run_times": {"this_calculation": ["The learned potential PET-OMat, finite-difference Hessian to precondition DFT's relaxation, 9 runs (24 atoms): 10 to 18 s each on 4 vCPUs, summing to 1.9 min.", "VASP, MS2 relaxation in a fixed cell for the elastic constants, 5 runs (24 atoms, 60 k-points): from 31 min (5 steps) to 56 min (6 steps) on 16 vCPUs (AMD EPYC), summing to 3.9 h.", "VASP, MS2 relaxation in a fixed cell for the elastic constants, 4 runs (24 atoms, 60 k-points): from 37 min to 92 min (both of those: 7 steps) on 32 vCPUs (AMD EPYC), summing to 4.1 h.", "Together these used 195 vCPU-hours."]}}